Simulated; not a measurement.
{"formula": "Na2MnAuBr6", "space_group": "P1", "property": "Mössbauer parameters", "of": {"nucleus": "197Au"}, "method": {"name": "r²SCAN+rVV10", "program": "dft", "known_error": "Those of linear gold(I) were 11 to 38% too small, and those of square-planar gold(III) up to 1.9 mm/s off, most of all where the measured one is near zero. These runs use the DFT code's usual PAW data, as the ground state did."}, "notes": ["The hyperfine field rests on the calculated magnetic order, leaves out its orbital and dipolar parts, which can be as large, and isn't given as a value. It has hardly been tested at this nucleus, and may be several times off.", "Spin–orbit coupling is left out, which can move the gradients at and beside Au. In our tests it moved some heavy elements' by next to nothing, and Bi's in Bi₂Se₃ by over half.", "The gradients are those of the magnetic state, whose order, uneven filling of the orbitals or slight distortion can give a site a gradient or an asymmetry that the structure's symmetry forbids.", "The remaining notes are on the crystal's structure and ground state.", "In our tests on five chlorides and bromides, the gap in r²SCAN with a U was up to 1.5 eV too narrow.", "r²SCAN+U+rVV10 can choose the wrong magnetic order, or give one to a crystal that really has none."], "caution": "The crystal's structure or ground state is in some doubt; see the notes after the results.", "values": {"sites": {"Au": {"isomer_shift_mm_per_s": null, "quadrupole_splitting_mm_per_s": -3.34, "Vzz_1e21_V_per_m2": -31.0, "asymmetry": 0.29, "Vzz_axis": "towards a neighbouring Br", "contact_hyperfine_field_T": null}}}, "structure": {"cell": {"a": 7.082, "b": 6.935, "c": 7.221, "alpha": 65.2, "beta": 63.85, "gamma": 65.12}, "sites": [["Na", "1a", 0, 0, 0], ["Na", "1a", 0.4255, 0.4837, 0.5896], ["Mn", "1a", 0.6549, 0.6854, 0.9433], ["Au", "1a", 0.2316, 0.1313, 0.2422], ["Br", "1a", 0.3172, 0.5576, 0.191], ["Br", "1a", 0.4206, 0.0392, 0.7316], ["Br", "1a", 0.5938, 0.8704, 0.2356], ["Br", "1a", 0.7771, 0.4243, 0.7296], ["Br", "1a", 0.854, 0.306, 0.2478], ["Br", "1a", 1.0007, 0.7973, 0.7222]], "relaxed_in": "r²SCAN+U+rVV10 (U = 1.7 eV on Mn)", "starting_structure": "a calculated one from the Alexandria database"}, "ground_state": {"method": "r²SCAN+U+rVV10", "program": "dft", "energy_above_hull_meV_per_atom": 123, "magnetic_order": "ferromagnetic"}, "notes_on_the_results": {"notes": ["The parameters are for atoms at rest. Velocities are for the γ ray of 77.3 keV. They are calculated without the U, on the structure and in the magnetic order that r²SCAN+U+rVV10 gave. The splitting has the sign of eQVzz, for the ground level's tabulated quadrupole moment Q of +547 mb (Stone, IAEA, INDC(NDS)-0833, 2021).", "At Au the isomer shift comes out as −0.91 mm/s.", "At Au the calculation gives a contact hyperfine field of −12.5 T, counted as positive along the crystal's net spin moment.", "By Löwdin's projections in the DFT code, Au's d orbitals hold 9.74 electrons, and dxy + dx²−y² − (dxz + dyz)/2 − dz² is +0.21, with z along the axis of Vzz. These counts move charge from anions to cations, so they compare only between sites with like neighbours, and to about 0.03 electron. A positive imbalance makes Vzz more positive, but uneven p orbitals, which aren't counted, often outweigh it.", "The isomer shift is against a source in Pt, from the density at the nucleus by a straight line that is fitted to the measured shifts of 12 sites. It misses those by nearly a fifth of their range, so the shift isn't given as a value.", "The remaining notes are on the crystal's structure and ground state.", "The crystal's relaxation moved far from the starting structure.", "The electrons with a U may settle in several states, and this is the lowest that a search found in this cell."]}, "run_times": {"this_property": ["r²SCAN+rVV10 single point with electric field gradients (10 atoms, 150 k-points, spin-polarised): 3.4 min on 4 vCPUs (Intel Xeon).", "r²SCAN+rVV10 single point, 3 runs (10 atoms, spin-polarised): from 40 s (36 k-points) to 87 s (150 k-points) on 16 vCPUs (Intel Xeon), summing to 3.5 min.", "Together these used 69 vCPU-minutes."]}}